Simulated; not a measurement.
{"material": "amorphous Sc₀.₉Ga₀.₁O₁.₅ on GaN", "family": "amorphous insulators on GaN and silicon carbide", "design": {"channel": "GaN", "host": "Sc", "guest": "Ga", "share": 0.1, "nitrogen": 0}, "what": "one periodic stack of amorphous Sc₀.₉Ga₀.₁O₁.₅ and GaN(0001), with two interfaces", "formula": "Ga125Sc41H18N120O78", "method": "Quenched from the melt with the learned potential PET-MAD, and partly relaxed in r²SCAN with the channel's inner planes held. The barriers use this stack's line-up, HSE06 edges for the channel, and dielectric-dependent PBE0 edges for the vibrating glass. The channel is two mirrored halves, whose backs are capped with hydrogen and face each other across a gap.", "check_against_measurements": {"summary": "Barriers for holes were compared with 18 photoemission values from three groups, mostly of simple oxides on GaN. A change of insulator within one group's values was 0.63 eV off, against 1.03 eV for predicting no change, but among the metal oxides alone it was hardly better than predicting no change. Barriers for electrons failed the same check (1.6 eV off, no better than no change), and oxynitrides, the interface's own dipole and the other properties are unchecked.", "properties": {"barrier for holes": {"bar": "missed, with an error in a change of 0.63 eV, where 0.5 was allowed and predicting no change gives 1.03", "least_change_taken_as_resolved": "0.65 eV"}}, "failed": {"barrier for electrons": "an error in a change of 1.63 eV, against a bar of 0.50 and 1.60 for predicting no change"}}, "known_limit": "Against 12 measured cases on GaN and SiC, ten of this method's conduction edges were within about 0.8 eV, as often high as low. MgO's was about 3 eV too low, and that of an oxide of Al and Ti 1.5 eV too high. So a change in the barrier for electrons between insulators was no better than predicting none.", "caveats": ["By our own rule, a cell is partly crystallised if its cations' strongest Bragg peak is over half a perfect crystal's. Glassy ones have 0.15 to 0.4 of it, and some lie between.", "The hybrid's gaps of these glasses can miss those of real films by about 2 eV either way. Silica's is 9.9 eV against a measured 8.9 (Afanas'ev and Stesmans, 2000), and MgO's barriers on GaN are 2.3 eV for holes and 0.1 for electrons, against a measured 1.2 and 2.8 (Supardan and colleagues, 2019)."], "quench_ps": 13.8, "partly_crystallised": false, "strongest_bragg_peak_of_the_cations": 0.441, "barriers_ev": {"electrons": 1.973, "holes": 0.784}, "r2scan_gap_at_one_k_point_ev": 2.377, "largest_force_left_ev_angstrom": 0.1, "structure_from_learned_potential": {"lattice_angstrom": [[9.567, 5.524, 0.0], [-9.567, 5.524, 0.0], [0.0, 0.0, 46.87]], "sites_fractional": [["Ga", 0.0, 0.4969, 0.5984], ["Ga", 0.1672, 0.8304, 0.5982], ["Ga", 0.0003, 0.9981, 0.5971], ["Ga", 0.1686, 0.3323, 0.5975], ["Ga", 0.3328, 0.6635, 0.5978], ["Ga", 0.3349, 0.164, 0.5981], ["Ga", 0.5013, 0.4965, 0.599], ["Ga", 0.668, 0.8309, 0.5973], ["Ga", 0.5005, 0.9981, 0.5978], ["Ga", 0.6671, 0.33, 0.599], ["Ga", 0.8342, 0.6638, 0.5985], ["Ga", 0.8336, 0.1639, 0.5982], ["N", 0.1661, 0.6629, 0.5845], ["N", 0.3337, 0.9976, 0.5846], ["N", 0.1684, 0.1651, 0.5847], ["N", 0.3354, 0.4984, 0.5846], ["N", 0.5001, 0.8305, 0.5847], ["N", 0.5014, 0.3303, 0.5849], ["N", 0.6671, 0.6629, 0.5849], ["N", 0.8336, 0.9986, 0.5842], ["N", 0.6672, 0.1649, 0.5847], ["N", 0.8333, 0.4971, 0.5853], ["N", 0.0005, 0.8304, 0.5847], ["N", 0.0009, 0.3314, 0.5847], ["Ga", 0.1666, 0.6662, 0.5431], ["Ga", 0.3334, 0.9997, 0.5431], ["Ga", 0.1672, 0.1666, 0.543], ["Ga", 0.3339, 0.4998, 0.5431], ["Ga", 0.5, 0.833, 0.543], ["Ga", 0.5004, 0.3331, 0.5433], ["Ga", 0.6666, 0.6658, 0.5432], ["Ga", 0.8333, 0.0001, 0.5428], ["Ga", 0.6668, 0.1668, 0.5432], ["Ga", 0.8333, 0.4996, 0.5434], ["Ga", 0.0, 0.8327, 0.5431], ["Ga", 0.0, 0.3332, 0.5431], ["N", 0.0, 0.5, 0.5296], ["N", 0.1667, 0.8333, 0.5296], ["N", 0.0, 0.0, 0.5296], ["N", 0.1667, 0.3333, 0.5296], ["N", 0.3333, 0.6667, 0.5296], ["N", 0.3333, 0.1667, 0.5296], ["N", 0.5, 0.5, 0.5296], ["N", 0.6667, 0.8333, 0.5296], ["N", 0.5, 0.0, 0.5296], ["N", 0.6667, 0.3333, 0.5296], ["N", 0.8333, 0.6667, 0.5296], ["N", 0.8333, 0.1667, 0.5296], ["Ga", 0.0, 0.5, 0.4878], ["Ga", 0.1667, 0.8333, 0.4878], ["Ga", 0.0, 0.0, 0.4878], ["Ga", 0.1667, 0.3333, 0.4878], ["Ga", 0.3333, 0.6667, 0.4878], ["Ga", 0.3333, 0.1667, 0.4878], ["Ga", 0.5, 0.5, 0.4878], ["Ga", 0.6667, 0.8333, 0.4878], ["Ga", 0.5, 0.0, 0.4878], ["Ga", 0.6667, 0.3333, 0.4878], ["Ga", 0.8333, 0.6667, 0.4878], ["Ga", 0.8333, 0.1667, 0.4878], ["N", 0.1667, 0.6667, 0.4741], ["N", 0.3333, 1.0, 0.4741], ["N", 0.1667, 0.1667, 0.4741], ["N", 0.3333, 0.5, 0.4741], ["N", 0.5, 0.8333, 0.4741], ["N", 0.5, 0.3333, 0.4741], ["N", 0.6667, 0.6667, 0.4741], ["N", 0.8333, 1.0, 0.4741], ["N", 0.6667, 0.1667, 0.4741], ["N", 0.8333, 0.5, 0.4741], ["N", 0.0, 0.8333, 0.4741], ["N", 1.0, 0.3333, 0.4741], ["Ga", 0.1667, 0.6667, 0.4324], ["Ga", 0.3333, 1.0, 0.4324], ["Ga", 0.1667, 0.1667, 0.4324], ["Ga", 0.3333, 0.5, 0.4324], ["Ga", 0.5, 0.8333, 0.4324], ["Ga", 0.5, 0.3333, 0.4324], ["Ga", 0.6667, 0.6667, 0.4324], ["Ga", 0.8333, 1.0, 0.4324], ["Ga", 0.6667, 0.1667, 0.4324], ["Ga", 0.8333, 0.5, 0.4324], ["Ga", 0.0, 0.8333, 0.4324], ["Ga", 1.0, 0.3333, 0.4324], ["N", 0.0, 0.5, 0.4187], ["N", 0.1667, 0.8333, 0.4187], ["N", 0.0, 0.0, 0.4187], ["N", 0.1667, 0.3333, 0.4187], ["N", 0.3333, 0.6667, 0.4187], ["N", 0.3333, 0.1667, 0.4187], ["N", 0.5, 0.5, 0.4187], ["N", 0.6667, 0.8333, 0.4187], ["N", 0.5, 0.0, 0.4187], ["N", 0.6667, 0.3333, 0.4187], ["N", 0.8333, 0.6667, 0.4187], ["N", 0.8333, 0.1667, 0.4187], ["Ga", 0.0, 0.5, 0.377], ["Ga", 0.1667, 0.8333, 0.377], ["Ga", 0.0, 0.0, 0.377], ["Ga", 0.1667, 0.3333, 0.377], ["Ga", 0.3333, 0.6667, 0.377], ["Ga", 0.3333, 0.1667, 0.377], ["Ga", 0.5, 0.5, 0.377], ["Ga", 0.6667, 0.8333, 0.377], ["Ga", 0.5, 0.0, 0.377], ["Ga", 0.6667, 0.3333, 0.377], ["Ga", 0.8333, 0.6667, 0.377], ["Ga", 0.8333, 0.1667, 0.377], ["N", 0.1667, 0.6667, 0.3633], ["N", 0.3333, 1.0, 0.3633], ["N", 0.1667, 0.1667, 0.3633], ["N", 0.3333, 0.5, 0.3633], ["N", 0.5, 0.8333, 0.3633], ["N", 0.5, 0.3333, 0.3633], ["N", 0.6667, 0.6667, 0.3633], ["N", 0.8333, 1.0, 0.3633], ["N", 0.6667, 0.1667, 0.3633], ["N", 0.8333, 0.5, 0.3633], ["N", 0.0, 0.8333, 0.3633], ["N", 1.0, 0.3333, 0.3633], ["H", 0.3333, 1.0, 0.3416], ["H", 0.1667, 0.1667, 0.3416], ["H", 0.3333, 0.5, 0.3416], ["H", 0.5, 0.8333, 0.3416], ["H", 0.6667, 0.6667, 0.3416], ["H", 0.6667, 0.1667, 0.3416], ["H", 0.8333, 0.5, 0.3416], ["H", 0.0, 0.8333, 0.3416], ["H", 1.0, 0.3333, 0.3416], ["Ga", 0.0033, 0.5032, 0.001], ["Ga", 0.1695, 0.8355, 0.9992], ["Ga", 0.0011, 0.002, 0.0002], ["Ga", 0.1672, 0.3316, 0.9978], ["Ga", 0.3342, 0.663, 0.9992], ["Ga", 0.3353, 0.1636, 0.9975], ["Ga", 0.5, 0.4996, 0.0074], ["Ga", 0.6678, 0.8377, 0.0011], ["Ga", 0.5005, 0.9964, 0.9964], ["Ga", 0.6725, 0.3344, 0.0], ["Ga", 0.8311, 0.6698, 0.0005], ["Ga", 0.8353, 0.1691, 0.0], ["N", 0.1714, 0.6699, 0.0133], ["N", 0.3371, 0.0002, 0.0127], ["N", 0.1713, 0.1678, 0.0126], ["N", 0.3309, 0.4954, 0.014], ["N", 0.498, 0.8324, 0.0134], ["N", 0.5014, 0.3317, 0.0125], ["N", 0.6652, 0.6682, 0.0146], ["N", 0.8363, 0.003, 0.0141], ["N", 0.6651, 0.1633, 0.013], ["N", 0.8338, 0.5033, 0.014], ["N", 0.0012, 0.8352, 0.0137], ["N", 0.0045, 0.3361, 0.0137], ["Ga", 0.1675, 0.6677, 0.0551], ["Ga", 0.3344, 0.9997, 0.0545], ["Ga", 0.1677, 0.1671, 0.0546], ["Ga", 0.3307, 0.4993, 0.0561], ["Ga", 0.4993, 0.834, 0.0549], ["Ga", 0.4999, 0.3307, 0.0557], ["Ga", 0.6683, 0.6686, 0.0566], ["Ga", 0.8344, 0.0011, 0.0556], ["Ga", 0.6659, 0.1648, 0.0548], ["Ga", 0.8335, 0.5004, 0.0555], ["Ga", 0.001, 0.8341, 0.0553], ["Ga", 0.0008, 0.3335, 0.0552], ["N", 0.0, 0.5, 0.0691], ["N", 0.1667, 0.8333, 0.0691], ["N", 0.0, 0.0, 0.0691], ["N", 0.1667, 0.3333, 0.0691], ["N", 0.3333, 0.6667, 0.0691], ["N", 0.3333, 0.1667, 0.0691], ["N", 0.5, 0.5, 0.0691], ["N", 0.6667, 0.8333, 0.0691], ["N", 0.5, 0.0, 0.0691], ["N", 0.6667, 0.3333, 0.0691], ["N", 0.8333, 0.6667, 0.0691], ["N", 0.8333, 0.1667, 0.0691], ["Ga", 0.0, 0.5, 0.1108], ["Ga", 0.1667, 0.8333, 0.1108], ["Ga", 0.0, 0.0, 0.1108], ["Ga", 0.1667, 0.3333, 0.1108], ["Ga", 0.3333, 0.6667, 0.1108], ["Ga", 0.3333, 0.1667, 0.1108], ["Ga", 0.5, 0.5, 0.1108], ["Ga", 0.6667, 0.8333, 0.1108], ["Ga", 0.5, 0.0, 0.1108], ["Ga", 0.6667, 0.3333, 0.1108], ["Ga", 0.8333, 0.6667, 0.1108], ["Ga", 0.8333, 0.1667, 0.1108], ["N", 0.1667, 0.6667, 0.1245], ["N", 0.3333, 1.0, 0.1245], ["N", 0.1667, 0.1667, 0.1245], ["N", 0.3333, 0.5, 0.1245], ["N", 0.5, 0.8333, 0.1245], ["N", 0.5, 0.3333, 0.1245], ["N", 0.6667, 0.6667, 0.1245], ["N", 0.8333, 1.0, 0.1245], ["N", 0.6667, 0.1667, 0.1245], ["N", 0.8333, 0.5, 0.1245], ["N", 0.0, 0.8333, 0.1245], ["N", 1.0, 0.3333, 0.1245], ["Ga", 0.1667, 0.6667, 0.1662], ["Ga", 0.3333, 1.0, 0.1662], ["Ga", 0.1667, 0.1667, 0.1662], ["Ga", 0.3333, 0.5, 0.1662], ["Ga", 0.5, 0.8333, 0.1662], ["Ga", 0.5, 0.3333, 0.1662], ["Ga", 0.6667, 0.6667, 0.1662], ["Ga", 0.8333, 1.0, 0.1662], ["Ga", 0.6667, 0.1667, 0.1662], ["Ga", 0.8333, 0.5, 0.1662], ["Ga", 0.0, 0.8333, 0.1662], ["Ga", 1.0, 0.3333, 0.1662], ["N", 0.0, 0.5, 0.1799], ["N", 0.1667, 0.8333, 0.1799], ["N", 0.0, 0.0, 0.1799], ["N", 0.1667, 0.3333, 0.1799], ["N", 0.3333, 0.6667, 0.1799], ["N", 0.3333, 0.1667, 0.1799], ["N", 0.5, 0.5, 0.1799], ["N", 0.6667, 0.8333, 0.1799], ["N", 0.5, 0.0, 0.1799], ["N", 0.6667, 0.3333, 0.1799], ["N", 0.8333, 0.6667, 0.1799], ["N", 0.8333, 0.1667, 0.1799], ["Ga", 0.0, 0.5, 0.2217], ["Ga", 0.1667, 0.8333, 0.2217], ["Ga", 0.0, 0.0, 0.2217], ["Ga", 0.1667, 0.3333, 0.2217], ["Ga", 0.3333, 0.6667, 0.2217], ["Ga", 0.3333, 0.1667, 0.2217], ["Ga", 0.5, 0.5, 0.2217], ["Ga", 0.6667, 0.8333, 0.2217], ["Ga", 0.5, 0.0, 0.2217], ["Ga", 0.6667, 0.3333, 0.2217], ["Ga", 0.8333, 0.6667, 0.2217], ["Ga", 0.8333, 0.1667, 0.2217], ["N", 0.1667, 0.6667, 0.2353], ["N", 0.3333, 1.0, 0.2353], ["N", 0.1667, 0.1667, 0.2353], ["N", 0.3333, 0.5, 0.2353], ["N", 0.5, 0.8333, 0.2353], ["N", 0.5, 0.3333, 0.2353], ["N", 0.6667, 0.6667, 0.2353], ["N", 0.8333, 1.0, 0.2353], ["N", 0.6667, 0.1667, 0.2353], ["N", 0.8333, 0.5, 0.2353], ["N", 0.0, 0.8333, 0.2353], ["N", 1.0, 0.3333, 0.2353], ["H", 0.3333, 1.0, 0.2571], ["H", 0.1667, 0.1667, 0.2571], ["H", 0.3333, 0.5, 0.2571], ["H", 0.5, 0.8333, 0.2571], ["H", 0.6667, 0.6667, 0.2571], ["H", 0.6667, 0.1667, 0.2571], ["H", 0.8333, 0.5, 0.2571], ["H", 0.0, 0.8333, 0.2571], ["H", 1.0, 0.3333, 0.2571], ["O", 0.6371, 0.9883, 0.6877], ["Sc", 0.1585, 0.1501, 0.6603], ["Sc", 0.1594, 0.0067, 0.9383], ["O", 0.8657, 0.1697, 0.7959], ["O", 0.1653, 0.3247, 0.958], ["Sc", 0.9213, 0.6641, 0.8799], ["Sc", 0.0121, 0.9735, 0.7143], ["O", 0.5176, 0.2958, 0.9075], ["O", 0.9014, 0.5336, 0.9115], ["O", 0.8564, 0.1947, 0.9613], ["Ga", 0.033, 0.8034, 0.8257], ["Sc", 0.8586, 0.3615, 0.9373], ["Sc", 0.9617, 0.1183, 0.7668], ["O", 0.9717, 0.822, 0.9132], ["O", 0.3293, 0.4938, 0.795], ["Sc", 0.4861, 0.542, 0.7622], ["Sc", 0.5145, 0.8334, 0.6591], ["O", 0.5058, 0.9952, 0.6373], ["Sc", 0.4778, 0.641, 0.8807], ["O", 0.4162, 0.1433, 0.7935], ["Sc", 0.2323, 0.4892, 0.9256], ["O", 0.3321, 0.8238, 0.6853], ["O", 0.296, 0.7205, 0.7956], ["O", 0.3342, 0.6583, 0.6378], ["O", 0.8473, 0.9674, 0.7392], ["O", 0.9988, 0.4961, 0.6384], ["O", 0.1676, 0.3286, 0.6374], ["O", 0.3222, 0.5193, 0.7381], ["O", 0.1452, 0.6266, 0.7368], ["O", 0.3532, 0.9643, 0.749], ["Sc", 0.8005, 0.8395, 0.9341], ["O", 0.4944, 0.5042, 0.8496], ["O", 0.6679, 0.3301, 0.639], ["O", 0.6701, 0.8474, 0.9626], ["O", 0.7078, 0.2131, 0.9087], ["O", 0.628, 0.7603, 0.9103], ["O", 0.4966, 0.9832, 0.9561], ["Sc", 0.3874, 0.9323, 0.7904], ["O", 0.0617, 0.6839, 0.8508], ["Sc", 0.9994, 0.3131, 0.6609], ["Sc", 0.3747, 0.1585, 0.7542], ["O", 0.6191, 0.666, 0.7939], ["O", 0.3485, 0.6362, 0.961], ["O", 0.3303, 0.4345, 0.8969], ["Sc", 0.2945, 0.4177, 0.8358], ["O", 0.8491, 0.3269, 0.6851], ["Sc", 0.1717, 0.6118, 0.8326], ["O", 0.6612, 0.4505, 0.6885], ["O", 0.3559, 0.643, 0.8471], ["O", 0.8931, 0.9527, 0.7945], ["Sc", 0.8294, 0.5057, 0.6638], ["Sc", 0.8208, 0.7781, 0.771], ["O", 0.1652, 0.4896, 0.6863], ["Sc", 0.3492, 0.5005, 0.662], ["Sc", 0.2026, 0.3159, 0.72], ["Sc", 0.9312, 0.3232, 0.8232], ["O", 0.1499, 0.8414, 0.9597], ["O", 0.9011, 0.0469, 0.9111], ["Sc", 0.508, 0.0149, 0.7196], ["O", 0.862, 0.497, 0.7376], ["Ga", 0.9946, 0.1809, 0.9419], ["O", 0.6659, 0.6654, 0.739], ["O", 0.0039, 0.0197, 0.9598], ["Sc", 0.6722, 0.1572, 0.6628], ["Sc", 0.1851, 0.5298, 0.7719], ["O", 0.9338, 0.8363, 0.8548], ["Sc", 0.3593, 0.2726, 0.8842], ["Sc", 0.3149, 0.9841, 0.6635], ["Sc", 0.6559, 0.4075, 0.7296], ["Sc", 0.6558, 0.321, 0.8747], ["Sc", 0.3407, 0.6857, 0.716], ["O", 0.2184, 0.9322, 0.8185], ["O", 0.8387, 0.8498, 0.6895], ["O", 0.6487, 0.7927, 0.8435], ["Sc", 0.8593, 0.1958, 0.8861], ["O", 0.6757, 0.8281, 0.6368], ["O", 0.4838, 0.4709, 0.638], ["O", 0.8775, 0.6974, 0.8036], ["O", 0.0113, 0.3312, 0.9141], ["Sc", 0.4836, 0.727, 0.8136], ["O", 0.4814, 0.6756, 0.6867], ["Ga", 0.0092, 0.6781, 0.7285], ["O", 0.1102, 0.4081, 0.8444], ["O", 0.999, 0.5214, 0.9623], ["Sc", 0.6749, 0.8244, 0.7155], ["O", 0.0373, 0.4947, 0.7994], ["O", 0.8344, 0.1763, 0.6373], ["O", 0.9894, 0.8183, 0.7413], ["O", 0.746, 0.5289, 0.8616], ["O", 0.4712, 0.3698, 0.748], ["O", 0.5635, 0.932, 0.8056], ["O", 0.8348, 0.669, 0.6384], ["O", 0.4914, 0.1377, 0.6828], ["Sc", 0.5338, 0.1778, 0.9376], ["O", 0.33, 0.154, 0.6381], ["Sc", 0.7706, 0.9865, 0.8213], ["O", 0.1891, 0.0977, 0.8995], ["Sc", 0.4928, 0.8004, 0.9384], ["O", 0.0472, 0.3289, 0.745], ["O", 0.7965, 0.2808, 0.8549], ["O", 0.4689, 0.2014, 0.8559], ["O", 0.3424, 0.1432, 0.9581], ["O", 0.331, 0.3305, 0.6845], ["Sc", 0.9826, 0.4284, 0.7186], ["Ga", 0.8366, 0.8314, 0.6516], ["Ga", 0.3324, 0.1256, 0.8284], ["O", 0.1831, 0.8223, 0.6371], ["O", 0.3537, 0.6815, 0.9075], ["O", 0.0461, 0.1893, 0.6896], ["O", 0.1572, 0.1439, 0.7436], ["O", 0.576, 0.2052, 0.7367], ["O", 0.5097, 0.8361, 0.7346], ["Sc", 0.4966, 0.3216, 0.6639], ["O", 0.9003, 0.0947, 0.8544], ["O", 0.0018, 0.6322, 0.689], ["Sc", 0.0034, 0.013, 0.8773], ["O", 0.1685, 0.0075, 0.6856], ["Sc", 0.1608, 0.6608, 0.6612], ["Sc", 0.6988, 0.6441, 0.8338], ["Sc", 0.9747, 0.6765, 0.9431], ["O", 0.6813, 0.3249, 0.961], ["O", 0.9928, 0.9911, 0.6365], ["O", 0.8221, 0.6911, 0.9616], ["O", 0.2374, 0.212, 0.8426]]}, "structure_after_r2scan": {"lattice_angstrom": [[9.567, 5.524, 0.0], [-9.567, 5.524, 0.0], [0.0, 0.0, 46.87]], "sites_fractional": [["Ga", 0.9981, 0.497, 0.5988], ["Ga", 0.1653, 0.8303, 0.5986], ["Ga", 0.9979, 0.9979, 0.5976], ["Ga", 0.1665, 0.3325, 0.5981], ["Ga", 0.3309, 0.6636, 0.5983], ["Ga", 0.3323, 0.164, 0.5986], ["Ga", 0.4992, 0.4966, 0.5995], ["Ga", 0.6655, 0.8309, 0.5978], ["Ga", 0.4985, 0.9984, 0.5982], ["Ga", 0.6651, 0.3303, 0.5994], ["Ga", 0.8323, 0.6645, 0.599], ["Ga", 0.8313, 0.1639, 0.5987], ["N", 0.1645, 0.6631, 0.5849], ["N", 0.3318, 0.9979, 0.5849], ["N", 0.1661, 0.1652, 0.5851], ["N", 0.3336, 0.4986, 0.585], ["N", 0.4981, 0.8308, 0.5851], ["N", 0.4992, 0.3304, 0.5853], ["N", 0.6651, 0.6631, 0.5852], ["N", 0.8315, 0.9985, 0.5845], ["N", 0.6653, 0.1653, 0.585], ["N", 0.8317, 0.4978, 0.5856], ["N", 0.9989, 0.8307, 0.585], ["N", 0.999, 0.3315, 0.585], ["Ga", 0.1664, 0.6661, 0.5434], ["Ga", 0.3332, 0.9998, 0.5433], ["Ga", 0.1668, 0.1666, 0.5433], ["Ga", 0.3337, 0.5, 0.5434], ["Ga", 0.4997, 0.8331, 0.5433], ["Ga", 0.5001, 0.3331, 0.5436], ["Ga", 0.6664, 0.6659, 0.5435], ["Ga", 0.8331, 0.0002, 0.5431], ["Ga", 0.6666, 0.1668, 0.5434], ["Ga", 0.8331, 0.4998, 0.5437], ["Ga", 0.9999, 0.8327, 0.5434], ["Ga", 0.9999, 0.3333, 0.5434], ["N", 0.0, 0.5, 0.5296], ["N", 0.1667, 0.8333, 0.5296], ["N", 0.0, 0.0, 0.5296], ["N", 0.1667, 0.3333, 0.5296], ["N", 0.3333, 0.6667, 0.5296], ["N", 0.3333, 0.1667, 0.5296], ["N", 0.5, 0.5, 0.5296], ["N", 0.6667, 0.8333, 0.5296], ["N", 0.5, 0.0, 0.5296], ["N", 0.6667, 0.3333, 0.5296], ["N", 0.8333, 0.6667, 0.5296], ["N", 0.8333, 0.1667, 0.5296], ["Ga", 0.0, 0.5, 0.4878], ["Ga", 0.1667, 0.8333, 0.4878], ["Ga", 0.0, 0.0, 0.4878], ["Ga", 0.1667, 0.3333, 0.4878], ["Ga", 0.3333, 0.6667, 0.4878], ["Ga", 0.3333, 0.1667, 0.4878], ["Ga", 0.5, 0.5, 0.4878], ["Ga", 0.6667, 0.8333, 0.4878], ["Ga", 0.5, 0.0, 0.4878], ["Ga", 0.6667, 0.3333, 0.4878], ["Ga", 0.8333, 0.6667, 0.4878], ["Ga", 0.8333, 0.1667, 0.4878], ["N", 0.1667, 0.6667, 0.4741], ["N", 0.3333, 1.0, 0.4741], ["N", 0.1667, 0.1667, 0.4741], ["N", 0.3333, 0.5, 0.4741], ["N", 0.5, 0.8333, 0.4741], ["N", 0.5, 0.3333, 0.4741], ["N", 0.6667, 0.6667, 0.4741], ["N", 0.8333, 1.0, 0.4741], ["N", 0.6667, 0.1667, 0.4741], ["N", 0.8333, 0.5, 0.4741], ["N", 0.0, 0.8333, 0.4741], ["N", 1.0, 0.3333, 0.4741], ["Ga", 0.1667, 0.6667, 0.4324], ["Ga", 0.3333, 1.0, 0.4324], ["Ga", 0.1667, 0.1667, 0.4324], ["Ga", 0.3333, 0.5, 0.4324], ["Ga", 0.5, 0.8333, 0.4324], ["Ga", 0.5, 0.3333, 0.4324], ["Ga", 0.6667, 0.6667, 0.4324], ["Ga", 0.8333, 1.0, 0.4324], ["Ga", 0.6667, 0.1667, 0.4324], ["Ga", 0.8333, 0.5, 0.4324], ["Ga", 0.0, 0.8333, 0.4324], ["Ga", 1.0, 0.3333, 0.4324], ["N", 0.0, 0.5, 0.4187], ["N", 0.1667, 0.8333, 0.4187], ["N", 0.0, 0.0, 0.4187], ["N", 0.1667, 0.3333, 0.4187], ["N", 0.3333, 0.6667, 0.4187], ["N", 0.3333, 0.1667, 0.4187], ["N", 0.5, 0.5, 0.4187], ["N", 0.6667, 0.8333, 0.4187], ["N", 0.5, 0.0, 0.4187], ["N", 0.6667, 0.3333, 0.4187], ["N", 0.8333, 0.6667, 0.4187], ["N", 0.8333, 0.1667, 0.4187], ["Ga", 0.0, 0.5, 0.377], ["Ga", 0.1667, 0.8333, 0.377], ["Ga", 0.0, 0.0, 0.377], ["Ga", 0.1667, 0.3333, 0.377], ["Ga", 0.3333, 0.6667, 0.377], ["Ga", 0.3333, 0.1667, 0.377], ["Ga", 0.5, 0.5, 0.377], ["Ga", 0.6667, 0.8333, 0.377], ["Ga", 0.5, 0.0, 0.377], ["Ga", 0.6667, 0.3333, 0.377], ["Ga", 0.8333, 0.6667, 0.377], ["Ga", 0.8333, 0.1667, 0.377], ["N", 0.1667, 0.6667, 0.3633], ["N", 0.3333, 1.0, 0.3633], ["N", 0.1667, 0.1667, 0.3633], ["N", 0.3333, 0.5, 0.3633], ["N", 0.5, 0.8333, 0.3633], ["N", 0.5, 0.3333, 0.3633], ["N", 0.6667, 0.6667, 0.3633], ["N", 0.8333, 1.0, 0.3633], ["N", 0.6667, 0.1667, 0.3633], ["N", 0.8333, 0.5, 0.3633], ["N", 0.0, 0.8333, 0.3633], ["N", 1.0, 0.3333, 0.3633], ["H", 0.3333, 1.0, 0.3416], ["H", 0.1667, 0.1667, 0.3416], ["H", 0.3333, 0.5, 0.3416], ["H", 0.5, 0.8333, 0.3416], ["H", 0.6667, 0.6667, 0.3416], ["H", 0.6667, 0.1667, 0.3416], ["H", 0.8333, 0.5, 0.3416], ["H", 0.0, 0.8333, 0.3416], ["H", 1.0, 0.3333, 0.3416], ["Ga", 0.0035, 0.5047, 0.0011], ["Ga", 0.1695, 0.8375, 0.9994], ["Ga", 0.0005, 0.0033, 0.9997], ["Ga", 0.1662, 0.333, 0.998], ["Ga", 0.3349, 0.6654, 0.9996], ["Ga", 0.3343, 0.1644, 0.9975], ["Ga", 0.4995, 0.5011, 0.0067], ["Ga", 0.6684, 0.8398, 0.0007], ["Ga", 0.5004, 0.9988, 0.9968], ["Ga", 0.6723, 0.3361, 0.0005], ["Ga", 0.8303, 0.6719, 0.0006], ["Ga", 0.8351, 0.1705, 0.9996], ["N", 0.1717, 0.6716, 0.0135], ["N", 0.3371, 0.0018, 0.013], ["N", 0.1706, 0.1689, 0.0126], ["N", 0.3307, 0.4968, 0.014], ["N", 0.4991, 0.8346, 0.0134], ["N", 0.5009, 0.3332, 0.0127], ["N", 0.6642, 0.6698, 0.0146], ["N", 0.8366, 0.0048, 0.014], ["N", 0.6658, 0.1652, 0.0132], ["N", 0.8343, 0.5055, 0.014], ["N", 0.0009, 0.8371, 0.0138], ["N", 0.0037, 0.3373, 0.0138], ["Ga", 0.1675, 0.668, 0.055], ["Ga", 0.3344, 1.0, 0.0545], ["Ga", 0.1675, 0.1672, 0.0545], ["Ga", 0.3306, 0.4993, 0.0559], ["Ga", 0.4995, 0.8343, 0.0548], ["Ga", 0.4996, 0.331, 0.0555], ["Ga", 0.668, 0.6687, 0.0563], ["Ga", 0.8345, 0.0014, 0.0553], ["Ga", 0.6661, 0.165, 0.0547], ["Ga", 0.8337, 0.5008, 0.0554], ["Ga", 0.0009, 0.8345, 0.0551], ["Ga", 0.0005, 0.3336, 0.0551], ["N", 0.0, 0.5, 0.0691], ["N", 0.1667, 0.8333, 0.0691], ["N", 0.0, 0.0, 0.0691], ["N", 0.1667, 0.3333, 0.0691], ["N", 0.3333, 0.6667, 0.0691], ["N", 0.3333, 0.1667, 0.0691], ["N", 0.5, 0.5, 0.0691], ["N", 0.6667, 0.8333, 0.0691], ["N", 0.5, 0.0, 0.0691], ["N", 0.6667, 0.3333, 0.0691], ["N", 0.8333, 0.6667, 0.0691], ["N", 0.8333, 0.1667, 0.0691], ["Ga", 0.0, 0.5, 0.1108], ["Ga", 0.1667, 0.8333, 0.1108], ["Ga", 0.0, 0.0, 0.1108], ["Ga", 0.1667, 0.3333, 0.1108], ["Ga", 0.3333, 0.6667, 0.1108], ["Ga", 0.3333, 0.1667, 0.1108], ["Ga", 0.5, 0.5, 0.1108], ["Ga", 0.6667, 0.8333, 0.1108], ["Ga", 0.5, 0.0, 0.1108], ["Ga", 0.6667, 0.3333, 0.1108], ["Ga", 0.8333, 0.6667, 0.1108], ["Ga", 0.8333, 0.1667, 0.1108], ["N", 0.1667, 0.6667, 0.1245], ["N", 0.3333, 1.0, 0.1245], ["N", 0.1667, 0.1667, 0.1245], ["N", 0.3333, 0.5, 0.1245], ["N", 0.5, 0.8333, 0.1245], ["N", 0.5, 0.3333, 0.1245], ["N", 0.6667, 0.6667, 0.1245], ["N", 0.8333, 1.0, 0.1245], ["N", 0.6667, 0.1667, 0.1245], ["N", 0.8333, 0.5, 0.1245], ["N", 0.0, 0.8333, 0.1245], ["N", 1.0, 0.3333, 0.1245], ["Ga", 0.1667, 0.6667, 0.1662], ["Ga", 0.3333, 1.0, 0.1662], ["Ga", 0.1667, 0.1667, 0.1662], ["Ga", 0.3333, 0.5, 0.1662], ["Ga", 0.5, 0.8333, 0.1662], ["Ga", 0.5, 0.3333, 0.1662], ["Ga", 0.6667, 0.6667, 0.1662], ["Ga", 0.8333, 1.0, 0.1662], ["Ga", 0.6667, 0.1667, 0.1662], ["Ga", 0.8333, 0.5, 0.1662], ["Ga", 0.0, 0.8333, 0.1662], ["Ga", 1.0, 0.3333, 0.1662], ["N", 0.0, 0.5, 0.1799], ["N", 0.1667, 0.8333, 0.1799], ["N", 0.0, 0.0, 0.1799], ["N", 0.1667, 0.3333, 0.1799], ["N", 0.3333, 0.6667, 0.1799], ["N", 0.3333, 0.1667, 0.1799], ["N", 0.5, 0.5, 0.1799], ["N", 0.6667, 0.8333, 0.1799], ["N", 0.5, 0.0, 0.1799], ["N", 0.6667, 0.3333, 0.1799], ["N", 0.8333, 0.6667, 0.1799], ["N", 0.8333, 0.1667, 0.1799], ["Ga", 0.0, 0.5, 0.2217], ["Ga", 0.1667, 0.8333, 0.2217], ["Ga", 0.0, 0.0, 0.2217], ["Ga", 0.1667, 0.3333, 0.2217], ["Ga", 0.3333, 0.6667, 0.2217], ["Ga", 0.3333, 0.1667, 0.2217], ["Ga", 0.5, 0.5, 0.2217], ["Ga", 0.6667, 0.8333, 0.2217], ["Ga", 0.5, 0.0, 0.2217], ["Ga", 0.6667, 0.3333, 0.2217], ["Ga", 0.8333, 0.6667, 0.2217], ["Ga", 0.8333, 0.1667, 0.2217], ["N", 0.1667, 0.6667, 0.2353], ["N", 0.3333, 1.0, 0.2353], ["N", 0.1667, 0.1667, 0.2353], ["N", 0.3333, 0.5, 0.2353], ["N", 0.5, 0.8333, 0.2353], ["N", 0.5, 0.3333, 0.2353], ["N", 0.6667, 0.6667, 0.2353], ["N", 0.8333, 1.0, 0.2353], ["N", 0.6667, 0.1667, 0.2353], ["N", 0.8333, 0.5, 0.2353], ["N", 0.0, 0.8333, 0.2353], ["N", 1.0, 0.3333, 0.2353], ["H", 0.3333, 1.0, 0.2571], ["H", 0.1667, 0.1667, 0.2571], ["H", 0.3333, 0.5, 0.2571], ["H", 0.5, 0.8333, 0.2571], ["H", 0.6667, 0.6667, 0.2571], ["H", 0.6667, 0.1667, 0.2571], ["H", 0.8333, 0.5, 0.2571], ["H", 0.0, 0.8333, 0.2571], ["H", 1.0, 0.3333, 0.2571], ["O", 0.6295, 0.9894, 0.6885], ["Sc", 0.1536, 0.1513, 0.6608], ["Sc", 0.1561, 0.0084, 0.9377], ["O", 0.8428, 0.1642, 0.7953], ["O", 0.1646, 0.332, 0.9584], ["Sc", 0.9188, 0.6785, 0.8816], ["Sc", 0.0055, 0.9755, 0.7149], ["O", 0.5191, 0.3085, 0.9091], ["O", 0.8957, 0.5393, 0.912], ["O", 0.8581, 0.1994, 0.9611], ["Ga", 0.0261, 0.8098, 0.8274], ["Sc", 0.8581, 0.3685, 0.9376], ["Sc", 0.947, 0.1207, 0.7666], ["O", 0.9757, 0.8263, 0.9156], ["O", 0.3186, 0.4952, 0.7961], ["Sc", 0.4772, 0.5448, 0.7624], ["Sc", 0.5091, 0.8351, 0.6597], ["O", 0.5015, 0.9963, 0.6377], ["Sc", 0.4709, 0.6476, 0.8817], ["O", 0.4017, 0.1458, 0.7949], ["Sc", 0.2303, 0.5015, 0.9273], ["O", 0.3254, 0.8252, 0.6859], ["O", 0.28, 0.7194, 0.797], ["O", 0.3302, 0.6595, 0.6384], ["O", 0.8378, 0.9678, 0.7393], ["O", 0.9956, 0.4967, 0.6389], ["O", 0.1638, 0.3301, 0.6379], ["O", 0.3126, 0.5204, 0.739], ["O", 0.1366, 0.6284, 0.7377], ["O", 0.3436, 0.9668, 0.7501], ["Sc", 0.8045, 0.8504, 0.9331], ["O", 0.4773, 0.4933, 0.8515], ["O", 0.6634, 0.3311, 0.6393], ["O", 0.6749, 0.8563, 0.9624], ["O", 0.7047, 0.2199, 0.9094], ["O", 0.6276, 0.7699, 0.9103], ["O", 0.4985, 0.9889, 0.9568], ["Sc", 0.372, 0.932, 0.7917], ["O", 0.0508, 0.6855, 0.8516], ["Sc", 0.995, 0.3142, 0.6613], ["Sc", 0.3651, 0.1609, 0.7551], ["O", 0.6067, 0.6676, 0.7945], ["O", 0.3535, 0.6427, 0.9615], ["O", 0.3309, 0.4478, 0.8997], ["Sc", 0.2821, 0.4184, 0.8365], ["O", 0.8436, 0.3277, 0.6852], ["Sc", 0.1553, 0.6052, 0.8339], ["O", 0.6563, 0.4497, 0.689], ["O", 0.3423, 0.6369, 0.8478], ["O", 0.8833, 0.9562, 0.7947], ["Sc", 0.8236, 0.5056, 0.6641], ["Sc", 0.8122, 0.7801, 0.7719], ["O", 0.1608, 0.4911, 0.687], ["Sc", 0.3459, 0.5023, 0.6626], ["Sc", 0.195, 0.3183, 0.7204], ["Sc", 0.9189, 0.3106, 0.8249], ["O", 0.15, 0.8452, 0.9604], ["O", 0.9106, 0.0624, 0.9094], ["Sc", 0.4977, 0.0165, 0.7202], ["O", 0.8539, 0.4985, 0.7382], ["Ga", 0.9976, 0.1892, 0.941], ["O", 0.6579, 0.6665, 0.7399], ["O", 0.0041, 0.0255, 0.9595], ["Sc", 0.6675, 0.158, 0.6634], ["Sc", 0.1738, 0.5299, 0.7727], ["O", 0.953, 0.8658, 0.8572], ["Sc", 0.3632, 0.2897, 0.8861], ["Sc", 0.3085, 0.9849, 0.664], ["Sc", 0.6471, 0.4096, 0.7305], ["Sc", 0.655, 0.3356, 0.876], ["Sc", 0.3323, 0.6866, 0.7167], ["O", 0.2131, 0.9345, 0.8205], ["O", 0.8321, 0.8515, 0.6899], ["O", 0.6335, 0.7867, 0.8443], ["Sc", 0.8566, 0.2067, 0.8865], ["O", 0.67, 0.8286, 0.6373], ["O", 0.4795, 0.4721, 0.6384], ["O", 0.8663, 0.7047, 0.8063], ["O", 0.0103, 0.342, 0.9146], ["Sc", 0.4675, 0.7252, 0.814], ["O", 0.4751, 0.6779, 0.6876], ["Ga", 0.001, 0.6795, 0.7291], ["O", 0.0983, 0.4033, 0.8471], ["O", 0.0023, 0.5262, 0.9625], ["Sc", 0.6662, 0.8251, 0.7158], ["O", 0.0278, 0.4841, 0.8012], ["O", 0.8299, 0.1774, 0.6377], ["O", 0.9796, 0.8185, 0.7422], ["O", 0.7389, 0.5444, 0.8641], ["O", 0.4631, 0.3719, 0.7492], ["O", 0.5472, 0.9304, 0.807], ["O", 0.8309, 0.6703, 0.639], ["O", 0.485, 0.1385, 0.6831], ["Sc", 0.5328, 0.1834, 0.938], ["O", 0.3245, 0.1545, 0.6385], ["Sc", 0.7553, 0.9847, 0.8208], ["O", 0.1924, 0.1143, 0.9009], ["Sc", 0.4965, 0.8091, 0.9386], ["O", 0.0377, 0.3303, 0.7454], ["O", 0.7933, 0.2961, 0.8561], ["O", 0.4634, 0.2136, 0.857], ["O", 0.3415, 0.1454, 0.9584], ["O", 0.3262, 0.3319, 0.6852], ["Sc", 0.9744, 0.4309, 0.7187], ["Ga", 0.8314, 0.8327, 0.6521], ["Ga", 0.3234, 0.1282, 0.8305], ["O", 0.1786, 0.8223, 0.6374], ["O", 0.3527, 0.694, 0.9082], ["O", 0.0412, 0.191, 0.69], ["O", 0.1485, 0.1461, 0.7439], ["O", 0.5658, 0.2071, 0.7373], ["O", 0.5008, 0.8368, 0.7354], ["Sc", 0.4915, 0.3221, 0.6644], ["O", 0.8891, 0.1102, 0.8521], ["O", 0.996, 0.6292, 0.6899], ["Sc", 0.0273, 0.0548, 0.8726], ["O", 0.1624, 0.0091, 0.6864], ["Sc", 0.156, 0.6613, 0.6617], ["Sc", 0.678, 0.6361, 0.8341], ["Sc", 0.9736, 0.6814, 0.9439], ["O", 0.6809, 0.3284, 0.9617], ["O", 0.9882, 0.9922, 0.637], ["O", 0.8211, 0.697, 0.9621], ["O", 0.2145, 0.2034, 0.8453]]}, "definitions": "The barrier for holes is the channel's valence edge less the insulator's, and that for electrons is the insulator's conduction edge less the channel's. By our own rule, the glass's valence edge passes over one filled level for every 20 anions, which in oxides usually puts it 0.2 to 0.7 eV under the highest, and with nitrogen can put it further. Its conduction edge passes over up to as many empty levels that are spread over fewer than ten atoms.", "run_times": ["r²SCAN and HSE06 on the channel's crystal (4 atoms): 11 s on 16 vCPUs (Intel Xeon).", "melt, quench and vibrations of the glass with PET-MAD, 6 runs (105 atoms): 1,717 to 2,238 s each on 4 vCPUs (AMD EPYC).", "r²SCAN relaxation of the glass in the DFT code, 6 runs (105 atoms): 118 to 232 s each on 16 vCPUs (AMD EPYC, Intel Xeon).", "levels of the glass in the DFT code, once with HSE06 and twice with dielectric-dependent PBE0, 6 runs (105 atoms): 243 to 508 s each on 16 vCPUs (AMD EPYC, Intel Xeon).", "melt and quench of the insulator on the channel with PET-MAD, 10 runs (292 atoms): 1,080 to 1,748 s each on 16 vCPUs (AMD EPYC).", "r²SCAN relaxation of the stack in the DFT code, 10 runs (382 atoms): 403 to 910 s each on 16 vCPUs (AMD EPYC, Intel Xeon)."]}